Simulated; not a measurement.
{"formula": "ZrTa2Se6", "space_group": "C2/m", "property": "optical response and colour of a metal", "method": {"name": "r²SCAN+rVV10", "program": "dft", "known_error": "In our tests on 21 metals, its reflectance near 633 nm missed the measured one by 4 percentage points in the median, but by 19 to 28 in copper, TiN and AuAl₂, and in an earlier test by 38 in VN."}, "notes": ["The spectrum is that of independent particles, without local fields or spin–orbit coupling. The free electrons' damping isn't calculated, but taken as 0.1 eV. The transitions between bands are smeared by 0.1 eV, and their lifetimes, which would smooth peaks and dips, are left out.", "A reflectance is a flat surface's at normal incidence, and the colour is that of its mirror reflection in daylight. They and ε are means over polarisations. The film is free-standing and has that mean ε, and the sunlight is AM1.5G. The sphere is far smaller than the wavelength, and a value for a range is a mean over photon energy. The dip is the lowest clear local minimum from 390 to 750 nm, and its place is only rough.", "Local fields would change ε most for light polarised perpendicular to its layers.", "The lowest plasmon is taken as the first energy at which ε₁ rises through zero with an ε₂ under 2, or under 5 if that zero is sharp. The strongest peak of energy loss can lie far higher. Over 8 eV ε₁ often grazes zero, so the plasmon can be many eV wide, and another zero could have counted. Its energy hasn't been tested against measurement."], "structure": {"cell": {"a": 13.99, "b": 3.573, "c": 8.804, "beta": 108.79}, "sites": [["Zr", "2a", 0, 0, 0], ["Ta", "4i", 0.33, 0, 0.6612], ["Se", "4i", 0.0305, 0, 0.3168], ["Se", "4i", 0.3088, 0, 0.3584], ["Se", "4i", 0.3534, 0, 0.9674]], "relaxed_in": "r²SCAN+rVV10", "starting_structure": "a calculated one, made by putting other elements into a structure from the Materials Project or the Crystallography Open Database and relaxing it with the learned potential PET-OMat"}, "values": {"unscreened_plasma_energy_of_free_electrons_eV": 3.64, "least_unscreened_plasma_energy_over_polarisations_eV": 1.27, "polarisation_of_plasmon_and_onset": "in the direction in which the crystal conducts best", "lowest_plasmon_eV": 20.18, "interband_onset_eV": null, "reflectance_percent": {"450 nm": 22, "550 nm": 38, "633 nm": 45, "650 nm": 46}, "permittivity_at_633_nm": {"ε1": -0.47, "ε2": 8.0}, "dip_in_reflectance": {"wavelength_nm": 410, "reflectance_percent": 20}, "interband_ε2": {"0.5 eV": 6.3, "0.75 eV": 4.4, "1 eV": 9.8, "1.25 eV": 12, "1.5 eV": 13, "2 eV": 7.3, "3 eV": 3.4, "5 eV": 9.9}, "plasmonic_quality_−ε1/ε2_at_633_nm": 0.06, "colour_CIELAB": {"L*": 68, "a*": 2, "b*": 22, "C*": 22}, "sunlight_absorbed_by_an_opaque_piece_percent": 59, "daylight_through_a_10_nm_film_percent": 58, "width_of_hyperbolic_range_eV": 0.33, "absorption_of_a_small_sphere_in_water_um2_per_um3": {"400 to 700 nm": 21, "700 to 1350 nm": 6.9}, "mean_interband_ε2_from_800_to_2500_nm": 9.1}, "ground_state": {"method": "r²SCAN+rVV10", "program": "dft", "energy_above_hull_meV_per_atom": 41, "magnetic_order": "none"}, "notes_on_the_results": {"notes": ["The free electrons' plasma energy is 3.64 eV (4.6 along b, 4.2 at 44° from c and 1.3 at 26° from a). The plasmon is given for light polarised in the direction in which the crystal conducts best. That polarisation's ε₁ first rises through zero at 1.29 eV, but with an ε₂ of 15 that is too damped to count as a plasmon. The lowest zero that is sharp, or has little loss, is the plasmon at 20.18 eV.", "Up to 8 eV, the mean ε₂ of the transitions between bands has local peaks of 13 at 1.5 eV and 11 at 6.0 eV. For light polarised in the direction in which the crystal conducts best, the ε₂ of the transitions between bands is already over 1 at 0.3 eV, the lowest energy that is looked at, so no onset is given. A clear window, in which it stays under 1 just above the plasmon, is looked for only where the plasmon lies under 5 eV.", "At 633 nm, by axis, ε is −5.6 + 9.4i at 45° from c, −3.5 + 10i along b and 7.7 + 4.4i at 26° from a. Depending on the polarisation, the reflectance runs from 26 to 57%, a contrast of 31 points.", "Between 0.5 and 5 eV, a small sphere of it in water absorbs with its most prominent peak at 2.37 eV, where its cross-section for each volume is 30 μm² per μm³ and ε is −1.7 + 5.5i for the polarisation that absorbs most. The sphere's plasmon needs ε₁ near −3.5 and a small ε₂.", "From 0.48 eV to 0.81 eV the crystal is hyperbolic: ε₁ is negative for one polarisation and positive for another, and in both larger in size than ε₂. The loss matters least at 0.59 eV, where ε is −45 + 14i along b and 5.9 + 1.7i at 27° from a. Its lower end is set by the positive ε₁, and just beyond it ε is 3.0 + 3.0i at 27° from a. Its upper end is set by the negative ε₁, and just beyond it ε is −11 + 12i along b."]}, "run_times": {"this_property": ["r²SCAN+rVV10 single point with independent-particle optics (9 atoms, 288 k-points, 142 bands, k·p interpolation between the k-points): 55 s on 16 vCPUs (AMD EPYC)."]}}